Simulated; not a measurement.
{"formula": "Na2Mo3Te3O16", "space_group": "C2", "property": "Pockels effect", "method": {"name": "r²SCAN perturbation theory for χ⁽²⁾, the Raman tensors, the Born charges and the vibrations at Γ, in a clamped cell at 0 K and at low optical frequency", "program": "The DFT code, with our own scripts for combining those by Veithen, Gonze and Ghosez's formula", "known_error": "The error of these figures isn't known, since our tests against measurement counted no such run."}, "notes": ["The values leave out spin–orbit coupling.", "The remaining notes are on the crystal's structure and ground state.", "The gap in r²SCAN is typically 20 to 30% too narrow, by our tests."], "caution": "Some of these results are doubtful; see the notes after them.", "values": {"largest_r_pm_per_V": null, "largest_n3r_pm_per_V": null, "largest_n3r_over_the_permittivity_along_the_field_pm_per_V": null}, "structure": {"cell": {"a": 10.382, "b": 11.29, "c": 7.301, "beta": 127.9}, "sites": [["Na", "2a", 0, 0, 0], ["Na", "2b", 0, 0.3991, 0.5], ["Mo", "2a", 0, 0.4961, 0], ["Mo", "4c", 0.227, 0.6572, 0.4795], ["Te", "2b", 0, 0.9078, 0.5], ["Te", "4c", 0.2194, 0.7454, 1.0005], ["O", "4c", 0.0274, 0.6504, 0.8388], ["O", "4c", 0.0529, 0.4028, 0.8673], ["O", "4c", 0.0629, 0.1595, 0.3244], ["O", "4c", 0.0977, 0.8863, 0.8427], ["O", "4c", 0.1622, 0.794, 0.5693], ["O", "4c", 0.1871, 0.5541, 0.6126], ["O", "4c", 0.2153, 0.5432, 0.2643], ["O", "4c", 0.2416, 0.7848, 0.2656]], "relaxed_in": "r²SCAN", "starting_structure": "a measured one from the Crystallography Open Database"}, "ground_state": {"method": "r²SCAN", "program": "dft", "energy_above_hull_meV_per_atom": 9, "magnetic_order": "none"}, "notes_on_the_results": {"notes": ["This run failed a check, so its figures are only in these notes, as calculated, and aren't given as values. A polar vibration, at 15 cm⁻¹, is too near zero to tell whether the crystal would distort, since for such a vibration a real frequency under 27 cm⁻¹ can't be told from an imaginary one. That vibration's kinetic energy is 80% Na and 11% O. The polar vibrations' springs are so weak, above all that of the one at 15 cm⁻¹, that an error of 0.06 eV/Å² in the force constants could change the result by more than a quarter.", "The electrons' response keeps r²SCAN's own gap, which is about 2.8 eV on its k-mesh, though a mesh can miss the band edges. The cell is clamped, as above its acoustic resonances, so the part that a piezoelectric strain adds is left out.", "r in pm/V, with its electrons' and its ions' parts in brackets, and x along a, y along b and z normal to both: r₄₃ = −18.3 (−0.75, −17.6), r₆₁ = −10.5 (−1.74, −8.71), r₄₁ = −8.79 (−0.27, −8.51), r₂₂ = −8.69 (−1.18, −7.52), r₁₂ = −8.61 (−1.61, −7.00), r₃₂ = −3.19 (−0.68, −2.52), and the other independent entries are smaller.", "The largest coefficient for any polarisation of the light and direction of the field is 22.9 pm/V, for light polarised at θ = 51° from z and φ = 67° from x, and a field at θ = 39° from z and φ = 30° from x. The clamped permittivity along that field is 90.9.", "Of that coefficient, taken as positive, the electrons give +1.50 pm/V and the ions +21.4. The ions' largest part comes from the vibration at 15 cm⁻¹ (+16.5 pm/V, with its kinetic energy 80% on Na and 11% on O). With the force constants stiffer by an assumed error of 0.06 eV/Å², the largest r would be about 10.1 pm/V. With them as much softer, it could change far more.", "The electrons' refractive index n at low frequency is 1.984 for light polarised along b; 2.061 at θ = 84° from z and φ = 0° from x; 2.094 at θ = 6° from z and φ = 180° from x (x lies along a, and z is normal to a and b). A field E changes the refractive index n by −n³rE/2.", "The product n³r reaches 192 pm/V, for about the same light and field as r.", "The ratio of n³r to the clamped permittivity along the field reaches 9.18 pm/V, for light polarised at θ = 74° from z and φ = 43° from x, and a field at θ = 83° from z and φ = −123° from x. There n is 2.028, the clamped permittivity is 12.0, and r is 13.2 pm/V, of which the electrons give +2.07 pm/V and the ions +11.1. The ions' largest part comes from the vibration at 234 cm⁻¹ (+1.52 pm/V, with its kinetic energy 77% on O and 19% on Te). With the force constants stiffer by an assumed error of 0.06 eV/Å², the r in the largest n³r over the permittivity would be about 12.4 pm/V. With them as much softer, it could change far more."]}, "run_times": {"this_property": ["r²SCAN DFPT Raman tensors and χ⁽²⁾ with their ground state (24 atoms, 36 k-points, further k-points of its own for the field's response): 2.0 min on 16 vCPUs (Intel Xeon).", "r²SCAN DFPT Γ-point phonons, permittivity and Born charges with their ground state (24 atoms, 48 k-points, further k-points of its own for the field's response): 3.7 min on 16 vCPUs (Intel Xeon).", "Together these used 92 vCPU-minutes."]}}